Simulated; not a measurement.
{"formula": "YCo4B", "space_group": "P6/mmm", "property": "vacancy", "of": {"defect": "Y vacancy", "site": ["Y", "1a", 0, 0, 0], "charge": 0}, "method": {"name": "r²SCAN supercell, relaxed in a fixed cell", "program": "dft", "known_error": "In 25 pure metals the vacancy's energy was 0.3 eV from the measured one on average and up to 1.1 eV off; no alloy or metallic compound was checked, and of magnetic compounds only two oxides, whose O vacancies were 0.3 and 0.9 eV too high."}, "notes": ["It is in a ferromagnetic supercell of 96 atoms that repeats every 10.9 Å.", "In the compound the chemical potential of Y is at most its element's, and wherever it is lower, the vacancy costs less by as much.", "An element's sites are numbered in the order in which the structure lists them.", "The remaining notes are on the crystal's structure and ground state.", "r²SCAN puts the magnetic metals Cr, Fe and Co too low in energy beside many of their compounds, so one that has been made can seem unstable, most of all where that element is among its competing phases.", "r²SCAN can give a metal moments that are too large, or that the real one lacks, and can choose the wrong order."], "caution": "The crystal's structure or ground state is in some doubt; see the notes after the results.", "structure": {"cell": {"a": 5.023, "c": 6.759}, "sites": [["Y", "1a", 0, 0, 0], ["Y", "1b", 0, 0, 0.5], ["Co", "2c", "1/3", "2/3", 0], ["Co", "6i", 0.5, 0, 0.2859], ["B", "2d", "1/3", "2/3", 0.5]], "relaxed_in": "r²SCAN", "starting_structure": "a measured one from the Crystallography Open Database"}, "values": {"formation_energy_with_its_atom_put_in_its_element_eV": 3.45, "the_same_with_no_atom_moved_eV": 4.15, "element_as": "hcp Y (space group P6_3/mmc, ferromagnetic in r²SCAN, unlike the real metal; the moments lower that metal by about 40 meV per Y atom)", "change_of_net_moment_muB": 1.4}, "ground_state": {"method": "r²SCAN", "program": "dft", "energy_above_hull_meV_per_atom": 57, "magnetic_order": "ferromagnetic", "kind_of_order_is_decided_in_this_method": false}, "notes_on_the_results": {"notes": ["Of the sites that DFT relaxed, the cheapest is Y1.", "Relaxing moves the nearest atoms: 18 Co by between 0.17 Å inwards and 0.08 Å outwards; 2 Y by 0.22 Å inwards.", "The vacancy is set against the supercell relaxed without it, which lies 0.03 eV above the undistorted crystal. A learned potential (PET-OMat) finds the crystal itself ready to distort, which may be its own error, so DFT started from the undistorted crystal. Other minima weren't looked for, and one may be lower. Also relaxed: Y2, 0.33 eV higher (its largest move is Y's 0.18 Å). That comparison is only on the relaxation's coarser k-points.", "The remaining notes are on the crystal's structure and ground state.", "The magnetic order is undecided, since no other order was obtained on this structure.", "A distortion to a lower symmetry strains the crystal by up to 1.4% and shifts atoms by up to 0.03 Å, which is averaged out in the structure that is given."]}, "run_times": {"this_property": ["The learned potential PET-OMat, relaxations of a supercell with a vacancy (95 atoms, 2 defect positions): 83 s on 16 vCPUs (AMD EPYC).", "r²SCAN relaxation in a fixed cell, 3 runs (16 k-points, spin-polarised): from 2.9 min (95 atoms, 6 steps) to 6.2 min (96 atoms, 9 steps) on 16 vCPUs (Intel Xeon), summing to 12 min.", "r²SCAN single point (12 atoms, 1,176 k-points, spin-polarised): 2.2 min on 16 vCPUs (AMD EPYC).", "r²SCAN single point (12 atoms, 128 k-points, spin-polarised): 17 s on 4 vCPUs (AMD EPYC 9R45).", "r²SCAN single point, 3 runs (spin-polarised): from 2.3 min (95 atoms, 16 k-points) to 22 min (96 atoms, 147 k-points) on 16 vCPUs (Intel Xeon), summing to 39 min.", "Together these used 15 vCPU-hours.", "Its runs, timed or not, include those on the perfect crystal, but not any shared ones behind its element's energy."]}}